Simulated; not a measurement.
{"material": "C2/m As₂Te₃(100) on Cmcm BaCu₄S₃(010)", "family": "junctions of semiconductors and insulators", "design": {"substrate": "BaCu4S3", "film": "As2Te3", "fit": 1}, "method": "One abrupt interface between two stoichiometric slabs in vacuum, at 0 K, with the film strained to the substrate. Indices are on the axes of each space group's standard setting. Each crystal was relaxed beforehand in r²SCAN+rVV10 in VASP. The learned potential PET-MAD ranked its faces and endings, and with D3 chose the arrangement, and but for magnetic metals and some other magnets set the film's thinning and inner displacements and each slab's far face, which DFT holds as they are. r²SCAN+rVV10 in our DFT code (PAW, 480 eV, dipole correction) relaxed up to 6 Å on each side of the interface, and the same atoms of each slab alone, for up to three pairs of endings. The values are those of the pair with the highest work of separation less the cost of its two cuts, which is the potential's less what the bare slabs gain in DFT. Band edges are those of the unstrained bulk crystals in HSE06, plus any spin–orbit shift from r²SCAN in VASP, lined up by the atoms' potentials in each slab's middle, and followed to the interface along any field there.", "check_against_measurements": {"summary": "The valence offsets were compared with published measurements on 103 pairs, whatever face was measured, and the conduction offsets on 40, many of them derived from measured gaps. They were 0.91 and 0.93 eV off (root mean square). Half of the valence offsets were within 0.38 eV, but 19 missed by over 1 eV, and the worst by 3.9 eV. Sorted afterwards, those with a face that is said to be made neutral by a partly filled plane, or with a warning of a field, did no better than predicting no change, and those with a gap of over 6 eV were about 1.2 eV off. The work and the dipole are unchecked. About a fifth of the library was added after this comparison: most of its magnets, ordered alloys and semimetals, every crystal of over 24 atoms, and those with Pr, Nd or a noble gas.", "properties": {"valence offset": {"bar": "missed, with a mean error in a change of 0.92 eV, against a bar of 0.35 and 1.76 for predicting no change", "least_change_taken_as_resolved": "0.95 eV"}, "conduction offset": {"bar": "missed, with a mean error in a change of 0.70 eV, against a bar of 0.35 and 1.42 for predicting no change", "least_change_taken_as_resolved": "0.95 eV"}}}, "known_limit": "Our DFT code often warns that a k-mesh, which is shifted off Γ, lacks the crystal's symmetry. For 107 bulk crystals with that warning, the HSE06 gaps were within 0.1 eV of VASP's. Its effect on the slabs is untested.", "warnings": ["Spin–orbit coupling may close or invert As₂Te₃'s gap, which these edges don't allow for, so they may be out by a few tenths of an eV.", "Nothing tests how far the two crystals would react in time, or whether this interface could be grown. Other faces, endings or oxygen contents can give very different values."], "caution": "Some of these results are doubtful; see the notes after them.", "substrate": {"formula": "BaCu4S3", "space_group": "Cmcm", "lattice_lengths_A": [3.927, 14.27, 10.082], "face": "(010)", "cells_in_the_ending": 1, "outer_planes_before_relaxing": "Ba, S₂ at 1.5 Å, Cu₂ at 2.3 Å, S at 2.8 Å (the cut goes through a plane of Ba₂, and leaves it partly filled, with Ba)", "on_the_relaxed_bare_face": "each element's outermost atom lies at a depth of 0.0 Å for Ba, 0.5 Å for S and 1.2 Å for Cu", "hse06_gap_eV": 0.87, "r2scan_rvv10_gap_without_spin_orbit_coupling_eV": 0.17, "spin_orbit_coupling_included": true, "bare_ionisation_energy_eV": 3.29, "bare_electron_affinity_eV": 2.42}, "film": {"formula": "As2Te3", "space_group": "C2/m", "lattice_lengths_A": [14.653, 4.022, 10.022], "face": "(100)", "cells_in_the_ending": 1, "outer_planes_before_relaxing": "Te, AsTe at 1.3 Å, AsTe at 2.6 Å", "on_the_relaxed_bare_face": "each element's outermost atom lies at a depth of 0.0 Å for Te and 1.2 Å for As", "note": "The lattice lengths are the unstrained crystal's, and the bare levels the strained film's.", "hse06_gap_eV": 0.67, "r2scan_rvv10_gap_without_spin_orbit_coupling_eV": 0.57, "spin_orbit_coupling_included": true, "bare_ionisation_energy_eV": 4.83, "bare_electron_affinity_eV": 4.16}, "fit": "1 cell of As₂Te₃(100) on 1 of BaCu₄S₃(010), with [010] along [100], in 39.6 Å² and 104 atoms; the film is strained by +0.6% and −2.4% in the plane and +0.9% along its normal", "values": {"valence_offset_eV": -0.27, "conduction_offset_eV": -0.47, "work_of_separation_J_per_m2": 0.57, "shortest_distance_across_A": 2.77, "interface_dipole_eV": 1.27, "alignment": "staggered (type II), with the lower conduction edge in As₂Te₃ and the higher valence edge in BaCu₄S₃"}, "standard_errors": {"valence_offset_eV": 0.2, "conduction_offset_eV": 0.2, "interface_dipole_eV": 0.2}, "definitions": {"valence_offset_eV": "The film's valence edge less the substrate's.", "conduction_offset_eV": "The film's conduction edge less the substrate's.", "work_of_separation_J_per_m2": "The energy to part the interface into two relaxed slabs, with the film still strained.", "shortest_distance_across_A": "The shortest distance between an atom of the substrate and one of the film.", "interface_dipole_eV": "How far joining raises the film's levels against the substrate's, from where a common vacuum level puts them.", "standard_errors": "Rough allowances for tied endings, a field in a slab, charge in r²SCAN's bands or a semimetal's gap on the k-mesh. They aren't statistical, and leave out the method's own error."}, "search": ["the learned potential PET-MAD, with D3's dispersion, relaxed 32 placings, and has a work of separation of 0.69 J/m² for this one", "BaCu₄S₃ ends, before relaxing and in one cell of its face, in Ba, S₂ at 1.5 Å, Cu₂ at 2.3 Å, S at 2.8 Å (the cut goes through a plane of Ba₂, and leaves it partly filled, with Ba)", "As₂Te₃ ends, before relaxing and in one cell of its face, in Te, AsTe at 1.3 Å, AsTe at 2.6 Å"], "other_endings": [], "bonding": "shortest distance across 2.77 Å (Te–Cu, the film's atom first); contacts within 1.17 times their covalent radii and 0.7 Å of both atoms' shortest: Te–Cu 2.5 per nm² at 2.77 Å, Te–Ba 5.1 per nm² at 3.69 Å", "structure": {"cell_A": [[3.927, 0.0, 0.0], [0.0, 10.082, 0.0], [0.0, 0.0, 71.68]], "symbols": "Ba S S Cu Cu S Cu Cu Cu Cu S Cu Cu S S Ba Ba S S Cu Cu S Cu Cu Cu Cu S Cu Cu S S Ba Ba S S Cu Cu S Cu Cu Cu Cu S Cu Cu S S Ba Ba S S Cu Cu S Cu Cu Cu Cu S Cu Cu S S Ba Te As Te As Te Te As Te As Te Te As Te As Te Te As Te As Te Te As Te As Te Te As Te As Te Te As Te As Te Te As Te As Te", "substrate_atoms": 64, "positions_from_the_learned_potential_A": [[1.96, 7.56, 7.43], [3.92, 9.79, 7.92], [3.92, 5.33, 7.92], [1.96, 0.53, 8.67], [1.96, 4.51, 8.67], [1.96, 2.52, 9.7], [3.93, 6.29, 10.0], [0.01, 8.84, 10.0], [3.92, 3.77, 10.19], [3.92, 1.28, 10.19], [1.96, 7.56, 10.77], [1.96, 9.84, 11.41], [1.96, 5.28, 11.41], [0.0, 0.51, 12.29], [0.0, 4.53, 12.29], [0.0, 7.56, 13.67], [1.96, 2.52, 13.76], [1.96, 9.57, 15.13], [1.96, 5.55, 15.13], [0.0, 0.22, 15.95], [0.0, 4.82, 15.95], [0.0, 2.52, 16.45], [1.96, 6.32, 17.26], [1.96, 8.8, 17.26], [1.96, 3.76, 17.3], [1.96, 1.28, 17.3], [0.0, 7.56, 18.11], [3.93, 9.86, 18.61], [3.93, 5.26, 18.61], [1.96, 0.51, 19.43], [1.96, 4.53, 19.43], [1.96, 7.56, 20.8], [3.93, 2.52, 20.9], [0.0, 9.57, 22.27], [0.0, 5.55, 22.27], [1.96, 0.22, 23.09], [1.96, 4.82, 23.09], [1.96, 2.52, 23.59], [3.93, 6.32, 24.39], [3.93, 8.8, 24.39], [0.0, 3.76, 24.44], [0.0, 1.28, 24.44], [1.96, 7.56, 25.24], [1.96, 9.86, 25.74], [1.96, 5.26, 25.74], [3.93, 0.51, 26.56], [3.93, 4.53, 26.56], [0.0, 7.56, 27.94], [1.96, 2.52, 28.03], [1.96, 9.57, 29.4], [1.96, 5.55, 29.4], [3.92, 0.28, 30.16], [0.01, 4.8, 30.21], [3.91, 2.53, 30.82], [1.94, 6.4, 31.49], [1.95, 8.98, 31.61], [2.0, 3.84, 31.57], [1.93, 1.38, 31.58], [3.91, 7.61, 31.88], [3.9, 9.23, 33.48], [3.9, 5.67, 33.05], [1.94, 0.33, 33.59], [1.94, 4.72, 33.62], [3.9, 2.52, 34.46], [3.91, 9.66, 64.25], [1.95, 8.24, 63.05], [1.94, 2.89, 62.79], [3.9, 1.18, 61.67], [3.91, 5.92, 61.37], [1.94, 9.35, 60.67], [1.94, 4.07, 60.32], [3.9, 2.36, 59.2], [3.91, 7.13, 59.04], [1.95, 5.75, 57.79], [1.95, 10.05, 56.82], [3.91, 8.67, 55.58], [3.9, 3.38, 55.4], [1.94, 1.69, 54.3], [1.95, 6.51, 54.01], [3.9, 9.88, 53.24], [3.91, 4.63, 52.95], [1.95, 2.94, 51.85], [1.95, 7.72, 51.67], [3.91, 6.35, 50.42], [3.91, 0.57, 49.46], [1.95, 9.27, 48.21], [1.93, 3.98, 48.03], [3.9, 2.28, 46.93], [3.91, 7.11, 46.64], [1.94, 0.39, 45.87], [1.95, 5.22, 45.58], [3.91, 3.53, 44.48], [3.91, 8.32, 44.3], [1.95, 6.94, 43.06], [1.95, 1.16, 42.09], [3.91, 9.84, 40.89], [3.91, 4.53, 40.62], [1.94, 2.81, 39.52], [1.95, 7.62, 39.19], [3.91, 0.93, 38.49], [3.91, 5.79, 38.22], [1.95, 3.98, 37.1], [1.94, 8.85, 36.83], [3.9, 7.48, 35.59]], "relaxed_positions_A": [[1.96, 7.56, 7.43], [3.92, 9.79, 7.92], [3.92, 5.33, 7.92], [1.96, 0.53, 8.67], [1.96, 4.51, 8.67], [1.96, 2.52, 9.7], [3.93, 6.29, 10.0], [0.01, 8.84, 10.0], [3.92, 3.77, 10.19], [3.92, 1.28, 10.19], [1.96, 7.56, 10.77], [1.96, 9.84, 11.41], [1.96, 5.28, 11.41], [0.0, 0.51, 12.29], [0.0, 4.53, 12.29], [0.0, 7.56, 13.67], [1.96, 2.52, 13.76], [1.96, 9.57, 15.13], [1.96, 5.55, 15.13], [0.0, 0.22, 15.95], [0.0, 4.82, 15.95], [0.0, 2.52, 16.45], [1.96, 6.32, 17.26], [1.96, 8.8, 17.26], [1.96, 3.76, 17.3], [1.96, 1.28, 17.3], [0.0, 7.56, 18.11], [3.93, 9.86, 18.61], [3.93, 5.26, 18.61], [1.96, 0.51, 19.43], [1.96, 4.53, 19.43], [1.96, 7.56, 20.8], [3.93, 2.52, 20.9], [0.0, 9.57, 22.27], [0.0, 5.55, 22.27], [1.96, 0.22, 23.09], [1.96, 4.82, 23.09], [1.96, 2.52, 23.59], [3.93, 6.32, 24.39], [3.93, 8.8, 24.39], [0.0, 3.76, 24.44], [0.0, 1.28, 24.44], [1.96, 7.56, 25.24], [1.96, 9.86, 25.74], [1.96, 5.26, 25.74], [3.93, 0.51, 26.56], [3.93, 4.53, 26.56], [0.0, 7.56, 27.94], [1.96, 2.52, 28.03], [1.96, 9.57, 29.4], [1.96, 5.55, 29.4], [3.93, 0.29, 30.18], [0.0, 4.8, 30.21], [3.92, 2.53, 30.91], [1.94, 6.46, 31.45], [1.95, 9.01, 31.61], [1.97, 3.9, 31.62], [1.95, 1.4, 31.63], [3.91, 7.62, 31.93], [3.91, 9.23, 33.52], [3.91, 5.6, 32.95], [1.95, 0.3, 33.65], [1.95, 4.77, 33.7], [3.91, 2.53, 34.39], [3.91, 9.67, 64.31], [1.95, 8.26, 63.11], [1.94, 2.9, 62.84], [3.9, 1.2, 61.73], [3.91, 5.93, 61.43], [1.94, 9.36, 60.73], [1.94, 4.08, 60.38], [3.9, 2.38, 59.26], [3.91, 7.14, 59.09], [1.95, 5.76, 57.85], [1.95, 10.06, 56.88], [3.91, 8.69, 55.64], [3.9, 3.39, 55.45], [1.94, 1.7, 54.35], [1.95, 6.52, 54.07], [3.9, 9.89, 53.29], [3.91, 4.64, 53.0], [1.94, 2.95, 51.9], [1.95, 7.74, 51.72], [3.91, 6.36, 50.48], [3.91, 0.58, 49.51], [1.95, 9.28, 48.27], [1.93, 3.99, 48.08], [3.9, 2.29, 46.98], [3.91, 7.12, 46.7], [1.93, 0.4, 45.92], [1.95, 5.23, 45.63], [3.91, 3.54, 44.53], [3.91, 8.33, 44.35], [1.95, 6.95, 43.11], [1.95, 1.17, 42.14], [3.91, 9.86, 40.94], [3.91, 4.52, 40.68], [1.95, 2.83, 39.58], [1.95, 7.61, 39.22], [3.91, 0.94, 38.56], [3.91, 5.82, 38.23], [1.95, 4.02, 37.14], [1.95, 8.86, 36.88], [3.91, 7.45, 35.65]], "largest_force_eV_per_A": 0.021}, "notes_on_the_results": {"warnings": ["The slab of BaCu₄S₃ carries a field, by which its levels are put 0.13 eV higher at the interface than in its middle. The values are less sure for that.", "BaCu₄S₃'s bare levels, and so the dipole, are those of its partly filled plane, and may be far from a real surface's. So may the line-up, where the crystals hardly bond.", "In r²SCAN's narrower gaps the two crystals' bands overlap, so charge that passes between them may make the offsets too small.", "The calculated cell of BaCu₄S₃ differs in shape from its measured one by over 5%, so the fit and the strains may not be the real crystal's."]}, "run_times": ["structure search with the learned potential PET-MAD and D3 (104 atoms): 166 s on 16 vCPUs (Intel Xeon).", "r²SCAN+rVV10 potentials and edges of a bulk crystal in our DFT code, 2 runs (10 to 16 atoms): 6 to 7 s each on 16 vCPUs (AMD EPYC).", "HSE06 band edges of a bulk crystal in our DFT code, 2 runs (10 to 16 atoms): 11 to 19 s each on 16 vCPUs (AMD EPYC).", "r²SCAN+rVV10 relaxation of a slab in our DFT code, 3 runs (40 to 104 atoms): 43 to 323 s each on 16 vCPUs (AMD EPYC).", "r²SCAN+rVV10 single point of a slab in our DFT code, 3 runs (40 to 104 atoms): 23 to 166 s each on 16 vCPUs (AMD EPYC)."]}